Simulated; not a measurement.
{"formula": "TiW3", "space_group": "Immm", "property": "electric field gradients and quadrupole couplings", "method": {"name": "r²SCAN", "program": "dft", "known_error": "In our tests on 74 crystals, 83 quadrupole couplings of various elements lay typically 10% from the measured ones, and within 25% four times in five, though small ones can be far off."}, "notes": ["The gradients are for atoms at rest. Vzz is the tensor's principal value of largest size. A coupling is the size of eQVzz/h, for the isotope's tabulated quadrupole moment Q (Stone, IAEA, INDC(NDS)-0833, 2021). A site's number counts its element's sites in the structure's order.", "Spin–orbit coupling is left out, which can move the gradients at and beside W. In our tests it moved some heavy elements' by next to nothing, and Bi's in Bi₂Se₃ by over half.", "We haven't compared a gradient at W1 and W2 with measurement, so the known error doesn't cover it."], "caution": "Some of these results are doubtful; see the notes after them.", "values": {"sites": {"Ti": {"Vzz_1e21_V_per_m2": -0.81, "asymmetry": 0.53, "Vzz_axis": "along b", "isotope": "49Ti", "quadrupole_coupling_size_MHz": 4.83, "highest_NQR_line_MHz": 1.01}, "W1": {"Vzz_1e21_V_per_m2": 15.4, "asymmetry": 0.95}, "W2": {"Vzz_1e21_V_per_m2": -7.34, "asymmetry": 0.99}}}, "structure": {"cell": {"a": 3.159, "b": 4.448, "c": 9.016}, "sites": [["Ti", "2a", 0, 0, 0], ["W", "2c", 0.5, 0.5, 0], ["W", "4j", 0.5, 0, 0.2562]], "relaxed_in": "r²SCAN", "starting_structure": "a calculated one, made by putting other elements into a structure from the Materials Project or the Crystallography Open Database and relaxing it with the learned potential PET-OMat"}, "ground_state": {"method": "r²SCAN", "program": "dft", "energy_above_hull_meV_per_atom": 23, "magnetic_order": "none"}, "notes_on_the_results": {"notes": ["At W1 and W2, a coarser mesh of k-points may change the gradient by up to a quarter, or by 0.04 × 10²¹ V/m² where it is small.", "Where the asymmetry is near 1, Vzz's sign and axis say little."]}, "run_times": {"this_property": ["r²SCAN single point with electric field gradients, 2 runs (4 atoms): 10 s (6,561 k-points) and 19 s (16,464 k-points) on 16 vCPUs (AMD EPYC)."]}}